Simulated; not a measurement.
{"material": "amorphous Ge₂₄Se₅₀Te₂₆", "nominal_atomic_percent": {"Ge": 24.0, "Se": 50.0, "Te": 26.0}, "how_its_cells_were_made": "A learned potential (a NEP) cooled 6 melts of about 100 atoms (starting temperature 1200 K) at 0.7 K/ps, under 0.3 GPa, and another, PET-MAD, annealed them. VASP, in r²SCAN+rVV10 without spin, then relaxed each glass's atoms and volume at 0 K. The melts were cooled under a load, which was chosen to bring six trial glasses near their measured densities. So fast a quench leaves more disorder than a real glass has, and the composition may really crystallise or unmix.", "cell": "Number 5 of 6. One cell's values scatter about the glass's.", "atoms_in_the_cell": {"Ge": 24, "Se": 50, "Te": 26}, "structure": {"method": "A learned potential's quench, last relaxed in r²SCAN+rVV10 by our DFT code.", "cubic_cell_side_angstrom": 14.729, "positions_angstrom": {"Ge": [[6.09, 2.84, 13.68], [13.37, 10.8, 5.39], [5.54, 14.52, 14.04], [10.68, 5.67, 6.6], [4.4, 9.47, 3.61], [9.16, 8.07, 11.06], [2.27, 10.34, 6.25], [13.86, 13.74, 8.64], [11.6, 12.81, 7.88], [11.28, 10.0, 2.5], [10.79, 10.73, 10.52], [12.12, 12.91, 0.62], [12.99, 14.66, 5.29], [2.47, 10.03, 0.64], [5.9, 6.22, 9.85], [3.54, 7.32, 8.1], [3.12, 13.54, 1.73], [6.63, 5.57, 0.05], [8.59, 7.88, 1.78], [12.88, 6.97, 4.9], [9.1, 4.76, 9.83], [7.82, 9.48, 5.13], [12.96, 13.2, 11.93], [4.83, 11.73, 4.45]], "Se": [[2.7, 10.42, 12.99], [10.47, 3.37, 6.31], [5.3, 13.24, 2.66], [9.91, 9.82, 12.55], [12.95, 1.58, 3.62], [10.26, 8.91, 9.11], [3.32, 13.73, 14.09], [0.17, 13.11, 13.29], [4.71, 4.8, 13.56], [12.89, 10.71, 0.72], [3.56, 9.69, 8.15], [5.8, 8.08, 4.8], [6.84, 4.1, 10.32], [7.48, 7.74, 14.39], [5.94, 5.39, 2.28], [3.61, 6.65, 10.39], [10.54, 6.83, 4.53], [8.16, 3.91, 14.02], [10.89, 14.54, 6.39], [8.07, 10.01, 2.67], [13.76, 12.73, 4.06], [10.91, 7.85, 1.31], [13.07, 0.36, 10.45], [10.06, 5.97, 11.64], [2.23, 8.87, 4.42], [14.66, 0.49, 6.9], [4.66, 9.38, 1.26], [1.78, 6.47, 6.74], [2.97, 12.54, 5.7], [6.87, 11.82, 5.6], [11.59, 2.16, 13.65], [4.92, 12.54, 11.05], [10.56, 13.34, 2.36], [5.68, 6.49, 7.48], [5.75, 1.51, 0.93], [8.85, 6.28, 7.97], [1.0, 2.3, 13.3], [5.87, 1.1, 12.07], [11.0, 13.23, 13.24], [8.14, 5.82, 3.0], [14.44, 5.45, 3.88], [13.56, 9.02, 3.76], [0.09, 10.3, 7.19], [9.17, 2.2, 2.8], [9.93, 12.79, 9.61], [6.77, 8.16, 10.94], [13.13, 11.13, 10.7], [12.8, 6.6, 7.25], [1.6, 11.76, 2.04], [0.98, 8.24, 1.09]], "Te": [[2.38, 0.3, 10.4], [4.57, 3.63, 5.63], [7.21, 11.67, 11.82], [9.7, 1.74, 12.0], [1.75, 6.8, 13.82], [11.07, 10.65, 6.48], [7.59, 3.51, 6.2], [10.43, 2.59, 9.47], [14.25, 3.33, 5.31], [7.82, 1.2, 4.73], [14.59, 4.66, 10.11], [0.95, 8.8, 12.13], [13.5, 5.48, 14.39], [5.7, 12.4, 8.57], [7.1, 12.42, 14.48], [11.16, 4.22, 0.4], [8.75, 0.12, 1.34], [4.51, 1.11, 4.58], [2.04, 3.98, 11.7], [6.35, 0.32, 8.26], [14.1, 14.63, 0.46], [2.15, 0.92, 2.99], [0.57, 3.68, 0.69], [1.4, 12.67, 9.4], [1.38, 4.21, 7.85], [3.71, 1.27, 8.19]]}}, "density": {"method": "The volume that VASP's r²SCAN+rVV10 gave after the learned potential's quench.", "known_error": "It was about 4% under the measured density in 32 chalcogenide glasses and films.", "g_per_cm3": 4.68}, "thermal_conductivity": {"method": "Calculated by the harmonic theory of Allen and Feldman, in r²SCAN+rVV10 without spin, by our plane-wave PAW DFT code. That relaxed the cell's atoms again at its volume, to 0.003 eV/Å, and found its force constants by perturbation theory, at 300 eV and Γ. They were interpolated to 4×4×4 wavevectors. The long-ranged forces of the Born charges are left out in this cell, where the filled and empty levels at that k-point, which may be a defect's, lie within 0.5 eV, and the levels there are smeared by 0.05 eV. A mode's diffusivity sums its couplings to the others by the heat flux, and we gave that sum's delta function a Gaussian's standard deviation of 0.34 meV, which is four spacings of the lower half of the modes. The modes have Bose–Einstein statistics, and the structure is frozen at every temperature. Anharmonicity, the long free paths of sound waves, any electrons' heat and a film's interfaces are left out.", "known_error": "It usually reads low, and it failed its check on changes. For about 35 chalcogenide glasses and films at room temperature, it gave a median of about 0.75 of the measured value, and 0.6 to 1.15 for eight in ten. Most bulk selenides read about 0.7, as did Ge₂Sb₂Te₅, the best-measured film, while one laboratory's films and two Te-rich glasses mostly read high. It followed the changes among bulk Ge–Ga–Se glasses, but among like tellurides it did worse than assuming none. Other temperatures are unchecked, and many such glasses soften or crystallise below 600 K.", "at_300_k_w_per_m_k": 0.129, "along_x_y_and_z_at_300_k_w_per_m_k": [0.126, 0.148, 0.112], "by_temperature_w_per_m_k": {"100 K": 0.118, "150 K": 0.124, "200 K": 0.127, "250 K": 0.128, "300 K": 0.129, "400 K": 0.129, "500 K": 0.13, "600 K": 0.13}}, "run_times": ["r²SCAN+rVV10 relaxation, perturbation theory and Allen–Feldman sums in our DFT code (100 atoms): 1,234 s on 16 vCPUs (AMD EPYC)."]}